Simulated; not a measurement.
{"formula": "Sr2Pt4GaAl3", "space_group": "P-4m2", "property": "electric field gradients and quadrupole couplings", "method": {"name": "r²SCAN", "program": "dft", "known_error": "These runs use's own PAW data, which differ from the ground state's."}, "notes": ["The gradients are for atoms at rest. Vzz is the tensor's principal value of largest size. A coupling is the size of eQVzz/h, for the isotope's tabulated quadrupole moment Q (Stone, IAEA, INDC(NDS)-0833, 2021). A site's number counts its element's sites in the structure's order.", "Spin–orbit coupling is left out, which can move the gradients at and beside Pt. In our tests it moved some heavy elements' by next to nothing, and Bi's in Bi₂Se₃ by over half.", "At Sr, Ga, Al1 and Al2, a coarser mesh of k-points may change the gradient by up to a quarter, or by 0.04 × 10²¹ V/m² where it is small."], "caution": "Some of these results are doubtful; see the notes after them.", "structure": {"cell": {"a": 4.429, "c": 10.056}, "sites": [["Sr", "2g", 0, 0.5, 0.2464], ["Pt", "1a", 0, 0, 0], ["Pt", "1b", 0.5, 0.5, 0], ["Pt", "2g", 0, 0.5, 0.6291], ["Ga", "1c", 0.5, 0.5, 0.5], ["Al", "1d", 0, 0, 0.5], ["Al", "2g", 0, 0.5, 0.8798]], "relaxed_in": "r²SCAN", "starting_structure": "a calculated one from the Alexandria database"}, "values": {"sites": {"Sr": {"Vzz_1e21_V_per_m2": 1.79, "asymmetry": 0.27, "isotope": "87Sr", "quadrupole_coupling_size_MHz": 13.2, "highest_NQR_line_MHz": 2.19}, "Pt1": {"Vzz_1e21_V_per_m2": 22.7, "asymmetry": 0.0, "Vzz_axis": "along c"}, "Pt2": {"Vzz_1e21_V_per_m2": 22.5, "asymmetry": 0.0, "Vzz_axis": "along c"}, "Pt3": {"Vzz_1e21_V_per_m2": -6.25, "asymmetry": 0.16, "Vzz_axis": "along c (towards a neighbouring Al)"}, "Ga": {"Vzz_1e21_V_per_m2": 0.91, "asymmetry": 0.0, "isotope": "69Ga", "quadrupole_coupling_size_MHz": 3.75, "highest_NQR_line_MHz": 1.88}, "Al1": {"Vzz_1e21_V_per_m2": -0.03}, "Al2": {"Vzz_1e21_V_per_m2": -1.16, "asymmetry": 0.02, "isotope": "27Al", "quadrupole_coupling_size_MHz": 4.1, "highest_NQR_line_MHz": 1.23}}}, "ground_state": {"method": "r²SCAN", "program": "dft", "energy_above_hull_meV_per_atom": 7, "magnetic_order": "none"}, "notes_on_the_results": {"notes": ["By Löwdin's projections in the DFT code, Pt1's d orbitals hold 9.10 electrons, and dxy + dx²−y² − (dxz + dyz)/2 − dz² is −0.08, with z along the axis of Vzz; Pt2's d orbitals hold 9.11 electrons, and dxy + dx²−y² − (dxz + dyz)/2 − dz² is −0.08, with z along the axis of Vzz; Pt3's d orbitals hold 9.06 electrons, and dxy + dx²−y² − (dxz + dyz)/2 − dz² is +0.01, with z along the axis of Vzz. These counts move charge from anions to cations, so they compare only between sites with like neighbours, and to about 0.03 electron. A positive imbalance makes Vzz more positive, but uneven p orbitals, which aren't counted, often outweigh it.", "The gradient at Pt1, Pt2 and Pt3 is what is left of large parts that cancel.", "We haven't compared a gradient at Pt1, Pt2 and Pt3 with measurement, so the known error doesn't cover it.", "At Al1 the asymmetry comes out as 0.00, and 27Al's coupling and highest NQR line as 0.109 and 0.033 MHz. Only Vzz is given as a value, and it shows only that the gradient is near zero, since in a metal so small a one may be mostly the k-mesh's noise."]}, "run_times": {"this_property": ["r²SCAN single point with electric field gradients (10 atoms, 2,028 k-points): 3.4 min on 4 vCPUs (Intel Xeon).", "r²SCAN single point with electric field gradients on a coarser k-mesh as a check (10 atoms, 968 k-points): 83 s on 4 vCPUs (Intel Xeon).", "r²SCAN single point (10 atoms, 432 k-points): 34 s on 4 vCPUs (AMD EPYC).", "Together these used 21 vCPU-minutes."]}}